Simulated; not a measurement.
{"series": "Responses to fields and strains: Wurtzites with 4 B on cation sites, in a cell of 48 formula units, as a film at +1% strain", "what_changes": "the host", "about": "These values are gathered from the members' own records, and the series may have further members that aren't given here. A pair of members is compared in the methods that have both. The methods disagree on it if two put it in opposite orders, each by more than any stated margin, and it's otherwise too close to tell if one is within that margin. Signs are counted likewise. A percentage is null where the mean size is within the margin. Agreement between methods doesn't show that they're right.", "quantities": [{"quantity": "the wurtzite phase's static permittivity along c", "methods_and_checks": [{"for": ["AlN", "Al0.75Sc0.25N", "Al0.67Sc0.33N"], "about": "DFT, for one domain at 0 K, from structures that the learned potential PET-MAD proposed. Each functional has its own relaxations. Against measurements, the static permittivity of stress-free cells in r²SCAN+rVV10 had errors of −35 to +15% (9 values) in AlN and its alloys."}, {"for": ["GaN"], "about": "DFT, for one domain at 0 K, from structures that the learned potential PET-MAD proposed. Each functional has its own relaxations. Against measurements, the static permittivity of stress-free cells in r²SCAN+rVV10 had errors of +0 to +1% (2 values) in GaN."}], "members": [{"member": "AlN", "r²SCAN+rVV10": 9.76, "r²SCAN": 9.78, "PBEsol": 10.38, "LDA": 10.08}, {"member": "GaN", "r²SCAN+rVV10": 10.97, "r²SCAN": 11.07, "PBEsol": 11.53, "LDA": 11.02}, {"member": "Al0.75Sc0.25N", "r²SCAN+rVV10": 12.71, "r²SCAN": 12.71, "PBEsol": 13.7, "LDA": 13.5}, {"member": "Al0.67Sc0.33N", "r²SCAN+rVV10": 17.29, "r²SCAN": 17.33, "PBEsol": 19.05, "LDA": 18.65}], "agreement": {"margin": 0.05, "all methods": {"on_each_member's_sign": {"agree": 4, "disagree": 0}, "on_each_pair's_order": {"agree": 6, "disagree": 0}}, "r²SCAN against r²SCAN+rVV10": {"on_each_member's_sign": {"agree": 4, "disagree": 0}, "on_each_pair's_order": {"agree": 6, "disagree": 0}, "mean_difference": 0.04, "mean_absolute_difference_as_percent_of_the_mean_size": 0.3, "mean_absolute_difference_in_changes_between_members_as_percent_of_their_mean_size": 1.3}, "PBEsol against r²SCAN+rVV10": {"on_each_member's_sign": {"agree": 4, "disagree": 0}, "on_each_pair's_order": {"agree": 6, "disagree": 0}, "mean_difference": 0.982, "mean_absolute_difference_as_percent_of_the_mean_size": 7.7, "mean_absolute_difference_in_changes_between_members_as_percent_of_their_mean_size": 16.3}, "LDA against r²SCAN+rVV10": {"on_each_member's_sign": {"agree": 4, "disagree": 0}, "on_each_pair's_order": {"agree": 6, "disagree": 0}, "mean_difference": 0.63, "mean_absolute_difference_as_percent_of_the_mean_size": 5.0, "mean_absolute_difference_in_changes_between_members_as_percent_of_their_mean_size": 18.1}}}, {"quantity": "the wurtzite phase's e33, in C/m²", "methods_and_checks": [{"for": ["AlN", "Al0.75Sc0.25N", "Al0.67Sc0.33N"], "about": "DFT, for one domain at 0 K, from structures that the learned potential PET-MAD proposed. Each functional has its own relaxations. Against measurements, the constants e of stress-free cells in r²SCAN+rVV10 had errors of −13 to +24% (14 values) in AlN and its alloys."}, {"for": ["GaN"], "about": "DFT, for one domain at 0 K, from structures that the learned potential PET-MAD proposed. Each functional has its own relaxations. This quantity wasn't checked against measurements in GaN."}], "members": [{"member": "AlN", "r²SCAN+rVV10": 1.63, "r²SCAN": 1.57, "PBEsol": 1.75, "LDA": 1.81}, {"member": "GaN", "r²SCAN+rVV10": 0.76, "r²SCAN": 0.69, "PBEsol": 0.76, "LDA": 0.83}, {"member": "Al0.75Sc0.25N", "r²SCAN+rVV10": 2.55, "r²SCAN": 2.44, "PBEsol": 2.71, "LDA": 2.87}, {"member": "Al0.67Sc0.33N", "r²SCAN+rVV10": 2.59, "r²SCAN": 2.42, "PBEsol": 2.86, "LDA": 3.12}], "agreement": {"margin": 0.015, "all methods": {"on_each_member's_sign": {"agree": 4, "disagree": 0}, "on_each_pair's_order": {"agree": 5, "disagree": 1}}, "r²SCAN against r²SCAN+rVV10": {"on_each_member's_sign": {"agree": 4, "disagree": 0}, "on_each_pair's_order": {"agree": 5, "disagree": 1}, "mean_difference": -0.102, "mean_absolute_difference_as_percent_of_the_mean_size": 5.4, "mean_absolute_difference_in_changes_between_members_as_percent_of_their_mean_size": 5.8}, "PBEsol against r²SCAN+rVV10": {"on_each_member's_sign": {"agree": 4, "disagree": 0}, "on_each_pair's_order": {"agree": 6, "disagree": 0}, "mean_difference": 0.138, "mean_absolute_difference_as_percent_of_the_mean_size": 7.3, "mean_absolute_difference_in_changes_between_members_as_percent_of_their_mean_size": 13.3}, "LDA against r²SCAN+rVV10": {"on_each_member's_sign": {"agree": 4, "disagree": 0}, "on_each_pair's_order": {"agree": 6, "disagree": 0}, "mean_difference": 0.275, "mean_absolute_difference_as_percent_of_the_mean_size": 14.6, "mean_absolute_difference_in_changes_between_members_as_percent_of_their_mean_size": 23.7}}}, {"quantity": "the wurtzite phase's d33 with its plane clamped, in pm/V", "methods_and_checks": [{"for": ["AlN", "Al0.75Sc0.25N", "Al0.67Sc0.33N"], "about": "DFT, for one domain at 0 K, from structures that the learned potential PET-MAD proposed. Each functional has its own relaxations. Against measurements, the constants d of stress-free cells in r²SCAN+rVV10 had errors of −22 to +28% (9 values) in AlN and its alloys."}, {"for": ["GaN"], "about": "DFT, for one domain at 0 K, from structures that the learned potential PET-MAD proposed. Each functional has its own relaxations. This quantity wasn't checked against measurements in GaN."}], "members": [{"member": "AlN", "r²SCAN+rVV10": 4.42, "r²SCAN": 4.28, "PBEsol": 5.15, "LDA": 5.11}, {"member": "GaN", "r²SCAN+rVV10": 1.91, "r²SCAN": 1.75, "PBEsol": 2.01, "LDA": 2.04}, {"member": "Al0.75Sc0.25N", "r²SCAN+rVV10": 11.54, "r²SCAN": 10.9, "PBEsol": 13.88, "LDA": 14.5}, {"member": "Al0.67Sc0.33N", "r²SCAN+rVV10": 14.36, "r²SCAN": 13.33, "PBEsol": 18.43, "LDA": 19.48}], "agreement": {"margin": 0.05, "all methods": {"on_each_member's_sign": {"agree": 4, "disagree": 0}, "on_each_pair's_order": {"agree": 6, "disagree": 0}}, "r²SCAN against r²SCAN+rVV10": {"on_each_member's_sign": {"agree": 4, "disagree": 0}, "on_each_pair's_order": {"agree": 6, "disagree": 0}, "mean_difference": -0.492, "mean_absolute_difference_as_percent_of_the_mean_size": 6.1, "mean_absolute_difference_in_changes_between_members_as_percent_of_their_mean_size": 7.1}, "PBEsol against r²SCAN+rVV10": {"on_each_member's_sign": {"agree": 4, "disagree": 0}, "on_each_pair's_order": {"agree": 6, "disagree": 0}, "mean_difference": 1.81, "mean_absolute_difference_as_percent_of_the_mean_size": 22.5, "mean_absolute_difference_in_changes_between_members_as_percent_of_their_mean_size": 30.4}, "LDA against r²SCAN+rVV10": {"on_each_member's_sign": {"agree": 4, "disagree": 0}, "on_each_pair's_order": {"agree": 6, "disagree": 0}, "mean_difference": 2.23, "mean_absolute_difference_as_percent_of_the_mean_size": 27.6, "mean_absolute_difference_in_changes_between_members_as_percent_of_their_mean_size": 38.8}}}, {"quantity": "the wurtzite phase's thickness coupling kt², in %", "methods_and_checks": [{"for": ["AlN", "Al0.75Sc0.25N", "Al0.67Sc0.33N"], "about": "DFT, for one domain at 0 K, from structures that the learned potential PET-MAD proposed. Each functional has its own relaxations. Against measurements, the coupling of stress-free cells in r²SCAN+rVV10 had errors of −4 to +94% (7 values) in AlN and its alloys."}, {"for": ["GaN"], "about": "DFT, for one domain at 0 K, from structures that the learned potential PET-MAD proposed. Each functional has its own relaxations. This quantity wasn't checked against measurements in GaN."}], "members": [{"member": "AlN", "r²SCAN+rVV10": 7.7, "r²SCAN": 7.2, "PBEsol": 8.9, "LDA": 9.4}, {"member": "GaN", "r²SCAN+rVV10": 1.5, "r²SCAN": 1.2, "PBEsol": 1.5, "LDA": 1.7}, {"member": "Al0.75Sc0.25N", "r²SCAN+rVV10": 20.7, "r²SCAN": 19.1, "PBEsol": 23.7, "LDA": 25.9}, {"member": "Al0.67Sc0.33N", "r²SCAN+rVV10": 19.6, "r²SCAN": 17.4, "PBEsol": 23.8, "LDA": 26.9}], "agreement": {"margin": 0.15, "all methods": {"on_each_member's_sign": {"agree": 4, "disagree": 0}, "on_each_pair's_order": {"agree": 5, "disagree": 1}}, "r²SCAN against r²SCAN+rVV10": {"on_each_member's_sign": {"agree": 4, "disagree": 0}, "on_each_pair's_order": {"agree": 6, "disagree": 0}, "mean_difference": -1.15, "mean_absolute_difference_as_percent_of_the_mean_size": 9.3, "mean_absolute_difference_in_changes_between_members_as_percent_of_their_mean_size": 9.8}, "PBEsol against r²SCAN+rVV10": {"on_each_member's_sign": {"agree": 4, "disagree": 0}, "on_each_pair's_order": {"agree": 5, "disagree": 0, "too_close_to_tell": 1}, "mean_difference": 2.1, "mean_absolute_difference_as_percent_of_the_mean_size": 17.0, "mean_absolute_difference_in_changes_between_members_as_percent_of_their_mean_size": 20.7}, "LDA against r²SCAN+rVV10": {"on_each_member's_sign": {"agree": 4, "disagree": 0}, "on_each_pair's_order": {"agree": 5, "disagree": 1}, "mean_difference": 3.6, "mean_absolute_difference_as_percent_of_the_mean_size": 29.1, "mean_absolute_difference_in_changes_between_members_as_percent_of_their_mean_size": 35.7}}}, {"quantity": "the wurtzite phase's C33, in GPa", "methods_and_checks": [{"for": ["AlN", "Al0.75Sc0.25N", "Al0.67Sc0.33N"], "about": "DFT, for one domain at 0 K, from structures that the learned potential PET-MAD proposed. Each functional has its own relaxations. Against measurements, the stiffness of stress-free cells in r²SCAN+rVV10 had errors of −16 to +14% (19 values) in AlN and its alloys."}, {"for": ["GaN"], "about": "DFT, for one domain at 0 K, from structures that the learned potential PET-MAD proposed. Each functional has its own relaxations. Against measurements, the stiffness of stress-free cells in r²SCAN+rVV10 had errors of −2 to +5% (5 values) in GaN."}], "members": [{"member": "AlN", "r²SCAN+rVV10": 368.0, "r²SCAN": 367.0, "PBEsol": 339.0, "LDA": 355.0}, {"member": "GaN", "r²SCAN+rVV10": 399.0, "r²SCAN": 394.0, "PBEsol": 379.0, "LDA": 406.0}, {"member": "Al0.75Sc0.25N", "r²SCAN+rVV10": 221.0, "r²SCAN": 224.0, "PBEsol": 195.0, "LDA": 198.0}, {"member": "Al0.67Sc0.33N", "r²SCAN+rVV10": 181.0, "r²SCAN": 181.0, "PBEsol": 155.0, "LDA": 160.0}], "agreement": {"margin": 1.5, "all methods": {"on_each_member's_sign": {"agree": 4, "disagree": 0}, "on_each_pair's_order": {"agree": 6, "disagree": 0}}, "r²SCAN against r²SCAN+rVV10": {"on_each_member's_sign": {"agree": 4, "disagree": 0}, "on_each_pair's_order": {"agree": 6, "disagree": 0}, "mean_difference": -0.75, "mean_absolute_difference_as_percent_of_the_mean_size": 0.8, "mean_absolute_difference_in_changes_between_members_as_percent_of_their_mean_size": 3.1}, "PBEsol against r²SCAN+rVV10": {"on_each_member's_sign": {"agree": 4, "disagree": 0}, "on_each_pair's_order": {"agree": 6, "disagree": 0}, "mean_difference": -25.2, "mean_absolute_difference_as_percent_of_the_mean_size": 8.6, "mean_absolute_difference_in_changes_between_members_as_percent_of_their_mean_size": 3.4}, "LDA against r²SCAN+rVV10": {"on_each_member's_sign": {"agree": 4, "disagree": 0}, "on_each_pair's_order": {"agree": 6, "disagree": 0}, "mean_difference": -12.5, "mean_absolute_difference_as_percent_of_the_mean_size": 5.5, "mean_absolute_difference_in_changes_between_members_as_percent_of_their_mean_size": 12.2}}}]}